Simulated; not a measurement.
{"film": "amorphous InGaZnO₄", "defect": "one added H", "method": "Plane-wave PAW DFT in VASP 6.6.1, with the potentials In_d, Ga_d_GW, Zn, O and H, at 450 eV, in a periodic amorphous cell of about 72 metal atoms, made self-consistent at the one k-point (¼, ¼, ¼). Each run begins with a rough one in PBEsol, which in a charged cell gives a BRMIX warning, as it starts from neutral atoms. Every run is a single point at a structure that r²SCAN relaxed in our DFT code, in a cell that a learned potential had quenched. A defect's structure is a minimum from a search about one site. It needn't be the lowest there, nor its charge the stable one. The cell has one defect for about 100 O, and a uniform background cancels any charge. Its O are matched to the perfect film's by the least movement, which also names any vacant site, and a distance from the defect is from the nearest of that site and its H. r²SCAN and LAK are meta-GGAs, and HSE06 is a screened hybrid. A shift is a core electron's binding energy, as XPS sees it, less its element's mean in the perfect cell. An initial-state shift has no hole, and is that of the depth of r²SCAN's 1s level, for the metals too. A shift with the hole comes from the cost in total energy of taking an electron from one atom's O 1s, In 3d, Ga 2p or Zn 2p shell and out of the cell, while the valence electrons relax, without spin, and the atoms and the other core electrons are held. That cost less the 1s level's depth is set against its mean over eight O, or two atoms of that metal, drawn at random from the perfect cell, and the difference is added to the initial-state shift. A defect's cell is aligned with the perfect one on the levels of the half of the atoms that lie furthest from the defect. The atoms described are any hydroxyl's O, the nearest metal to any H on metal and, where electrons are trapped, the nearby metal or pair of metals whose spheres gain most s electrons in r²SCAN. Beside an H, those must also match the metals that hold the electrons in our DFT code. If that leaves no O or no metal, the most changed one is added, which is that within 4 Å whose 1s level the defect moves most, up or down. In, Ga and Zn count as bonded to O within 2.65, 2.35 and 2.5 Å, and to H within 2.45, 2.2 and 2.25, and H to O within 1.3.", "film's_making": "The film is modelled by 8 cubic, periodic and stoichiometric cells of 168 atoms, with no surface and no hydrogen of their own. A learned potential cooled each from a melt, at 10 K/ps from 1,900 to 700 K, at no pressure. r²SCAN relaxed the cells to zero pressure, though a cube keeps a shear stress of about 1 GPa, and aged them: it put a vacancy (neutral, and +2) or a proton at each O, or a hydride beside each metal atom, relaxed, undid that and relaxed again, and kept any form that was over 0.04 eV lower with no O–O or metal–metal bond. A wider search can still find lower ones. A sputtered or ALD film isn't made so, and its structure may differ.", "known_errors": "An initial-state shift can have the wrong sign beside a defect: in our first 450 or so defects, r²SCAN's hole added 0.4 to 1.0 eV at a hydroxyl, and took 0.3 to 1.0 eV from a metal with trapped electrons, 0.2 ± 0.1 from a hydride's metal and 0.1 ± 0.2 from an O beside a vacancy. Beside a charged defect that was alone, with no free carriers, the shifts would be roughly 0.2 eV higher for each positive charge and lower for each negative one, which can be 100% of them, and that isn't added. The few drawn atoms leave the zero of the shifts with a hole unsure by about 0.04 eV, or 8% of a shift of 0.5 eV. In five defects' cells, a cutoff of 600 eV or four k-points moved r²SCAN's shifts by at most 0.01 eV, or 2% of their mean size. Between gases, such shifts were within about 5% of those of PySCF with all electrons, though each metal had only two or three gases. No larger cell was tried, and no second code has repeated a film.", "lab_check": "Against hydroxyls' measured O 1s shifts in eight crystalline hydroxides and oxyhydroxides, r²SCAN's were 14% (0.16 eV) off on average, mostly too small, which passes our bar of 25%. LAK's and HSE06's were 12% off. In amorphous InGaZnO₄, ZnGa₂O₄ and ZnAl₂O₄, seven separations of O 1s from a metal's line, less the same in that metal's own oxide, were 92% (0.23 eV) off in r²SCAN, which misses that bar, though the sources themselves scatter by 0.1 to 0.3 eV. The shifts of metal–metal bonds in GaSe and InSe had the right sign and were 33% too small, but are too few for a test. No shift at a vacancy or a hydride was checked.", "series": "XPS shifts: added H atoms in amorphous InGaZnO₄", "cell": {"name": "cell 8, site 155", "atoms_with_no_defect": "In24 Ga24 Zn24 O96", "side_Å": 12.92, "film's_density_g/cm³": 5.84}, "charge": "−1", "hydrogen_is": "H on metal", "atoms_within_4_Å_of_the_defect_or_described_below,_by_their_numbers_in_this_cell,_xyz_in_Å": "H 168: 0.00 0.00 0.00; Zn 65: -1.05 1.41 -0.05; In 10: 0.24 -0.89 1.60; O 155: -0.35 1.02 -2.11; In 23: 1.17 -0.36 -2.33; O 104: -1.11 1.41 1.97; O 112: 1.56 0.67 2.13; O 91: -0.21 -2.75 0.41; O 154: 2.32 -1.36 -1.00; O 108: -2.85 0.47 -0.14; O 161: -1.05 -1.75 -2.40; In 8: -2.36 -0.07 -2.12; Ga 41: 2.26 2.10 1.18; O 142: -1.62 -1.46 2.54; O 89: 1.83 2.87 -0.45; O 90: 2.11 -2.01 1.88; O 96: -1.62 3.22 -0.55; In 18: -2.89 0.40 2.21; In 15: 1.94 -3.20 -0.01; Zn 71: 0.16 2.06 3.21; Zn 67: 0.13 3.75 -1.17; In 12: -1.34 -3.51 -1.38", "about_this_form": ["This form came from a search for H on metal, which usually isn't the lowest at this charge: in r²SCAN a hydroxyl beside a metal–metal bond is often lower.", "The film doesn't go back once this defect is undone, so its changes include a lasting rearrangement."], "atoms": [{"line": "O 1s of atom 90", "is": "the most changed O within 4 Å", "neighbours_(and_how_many_O_each_metal_has)": "In at 2.16 Å (6 O), In at 2.19 Å (6 O), In at 2.20 Å (4 O), In at 2.24 Å (6 O)", "from_the_defect_Å": 3.47, "in_the_perfect_film": "In at 2.09 Å (5 O), In at 2.17 Å (6 O), In at 2.20 Å (6 O), In at 2.32 Å (6 O)", "moved_from_there_Å": 0.18, "initial-state_shift_in_r²SCAN_eV": -0.24, "of_which_the_change_from_the_perfect_film_eV": -0.53, "shift_with_the_hole_eV": {"r²SCAN": -0.55, "LAK": -0.56, "HSE06": -0.55}}, {"line": "Zn 2p of atom 65", "is": "the nearest metal to an H on metal", "neighbours": "O at 1.97, 2.02, 2.03 and 2.21 Å; H at 1.75 Å; nearest metal Zn at 2.85 Å", "from_the_defect_Å": 1.75, "in_the_perfect_film": "O at 1.97, 2.04, 2.06, 2.16 and 2.17 Å; nearest metal Zn at 2.86 Å", "moved_from_there_Å": 0.16, "initial-state_shift_in_r²SCAN_eV": 0.2, "of_which_the_change_from_the_perfect_film_eV": 0.18, "shift_with_the_hole_eV": {"r²SCAN": -0.07, "LAK": -0.08, "HSE06": -0.09}}], "other_atoms_within_4_Å": {"columns": "the atom (and its neighbours), its distance from the defect in Å, its initial-state shift in r²SCAN, and the change in that from the perfect film, in eV", "rows": ["In 10 (4 O and 1 H, was 6 O) 1.85 0.11 -0.20", "O 155 (In3Zn) 2.37 -0.16 0.01", "In 23 (5 O, was 4 O) 2.63 -0.02 0.05", "O 104 (InZn2, was In2Zn2) 2.67 -0.39 -0.51", "O 112 (In2GaZn, was InGaZn) 2.72 -0.27 -0.32", "O 91 (In4) 2.79 -0.45 -0.09", "O 154 (In2Zn) 2.87 -0.43 0.19", "O 108 (In2Zn2) 2.89 -0.24 -0.16", "O 161 (In3Ga, was In2Ga) 3.15 -0.07 0.11", "In 8 (6 O) 3.17 -0.04 0.05", "Ga 41 (4 O) 3.30 0.08 -0.01", "O 142 (In4) 3.35 0.13 0.12", "O 89 (GaZn3) 3.43 0.59 0.15", "O 96 (Zn4) 3.64 -0.06 -0.05", "In 18 (6 O) 3.66 0.03 -0.07", "In 15 (6 O) 3.74 -0.61 -0.05", "Zn 71 (5 O, was 4 O) 3.82 0.03 -0.43", "Zn 67 (4 O) 3.93 0.18 0.03", "In 12 (6 O) 4.00 0.10 -0.03"]}, "initial-state_shifts_in_r²SCAN_of_the_cell's_96_O": {"mean_change_from_the_perfect_film_of_the_11_within_4_Å_eV": -0.1, "greatest_eV": {"here": 1.05, "at_the_same_sites_in_the_perfect_film": 0.99}, "number_over_+0.8_eV": {"here": 2, "at_the_same_sites_in_the_perfect_film": 1}}, "rough_addition_to_the_shifts_beside_the_defect_if_it_were_alone,_with_no_background_or_free_carriers,_as_a_point_charge_in_the_film's_calculated_static_permittivity_eV": -0.2, "mean_seconds_for_one_hole_on_16_vCPUs,_with_the_last_two_starting_from_r²SCAN's_orbitals": {"the start in PBEsol": 239, "r²SCAN": 407, "LAK": 486, "HSE06": 2562}, "run_times": ["r²SCAN ground state, with core levels and field gradients, in VASP, 2 runs (168 to 169 atoms): 470 to 492 s each on 16 vCPUs (AMD EPYC).", "single points with a core hole in r²SCAN, then LAK, then HSE06, in VASP, 2 runs (169 atoms): 3,581 to 3,813 s each on 16 vCPUs (AMD EPYC).", "LAK ground state, with core levels and field gradients, in VASP (169 atoms): 621 s on 16 vCPUs (AMD EPYC).", "HSE06 ground state, with core levels and field gradients, in VASP (169 atoms): 2,425 s on 16 vCPUs (Intel Xeon)."]}